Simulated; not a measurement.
{"formula": "KLiInF5", "space_group": "C2/c", "property": "orbital make-up of the electronic states", "method": {"name": "r²SCAN, with Löwdin's projections of the states", "program": "our DFT code", "known_error": "In our tests on 61 crystals, our DFT code and VASP agreed within 0.05 eV on a centre and 1 point on a share nine times in ten, but another choice of orbitals often changes a share by 10 to 60% of itself, and typically moves a centre by 0.1 eV, or by 0.3 for an early metal's d and 0.7 for a metal's p."}, "notes": ["Our DFT code projects the states on free atoms' orbitals, made orthogonal by Löwdin's method, and our own script averages over energy, so counts and shares are approximate.", "A shell's centre is the mean energy of the middle 80% of its filled states, over all its element's atoms, and its marks are the means around their 10% and 90% points. Its count includes its share of the bonds, so a formally empty shell has one too.", "What a shell has below the lowest energy that is counted, as in the 2s bands of N, O and F, is left out, so its count can be short.", "Energies are from the valence-band top, and states are counted down to −12 eV, or −17 for K 3p and In 5s. A shell may have gaps between its marks, so its centre is a mean and needn't be a level. Weight in a distant band can pull a mark far out, and the centre too.", "The shares of the highest filled and the lowest empty state are means over any states that are degenerate with them. Those within 0.3 eV can differ, since a flatter band nearby can outweigh that state.", "These states are calculated without spin–orbit coupling, which would split In 5p.", "The remaining notes are on the crystal's structure and ground state.", "The gap of a halide in r²SCAN is typically 25 to 35% too narrow, by our tests."], "caution": "Some of these results are doubtful; see the notes after them.", "values": {"filled_shells": {"K 3p": {"electrons_per_atom": 6.0, "centre_eV": -8.93, "lower_mark_eV": -9.0, "upper_mark_eV": -8.9}, "In 5s": {"electrons_per_atom": 0.4, "centre_eV": -3.83, "lower_mark_eV": -4.2, "upper_mark_eV": -2.5}, "In 5p": {"electrons_per_atom": 0.5, "centre_eV": -2.1, "lower_mark_eV": -3.7, "upper_mark_eV": -1.0}, "F 2p": {"electrons_per_atom": 5.7, "centre_eV": -0.94, "lower_mark_eV": -2.7, "upper_mark_eV": -0.2}}, "shares_within_0.3_eV_of_the_valence_band_top_percent": {"F 2p": 98, "the rest": 2}, "shares_within_0.3_eV_of_the_conduction_band_bottom_percent": {"In 5s": 34, "F 2p": 12, "In 5p": 1, "the rest": 54}, "shares_of_the_highest_filled_state_percent": {"F 2p": 97, "the rest": 3}, "shares_of_the_lowest_empty_state_percent": {"In 5s": 31, "F 2p": 10, "the rest": 59}}, "structure": {"cell": {"a": 7.118, "b": 9.656, "c": 7.87, "beta": 113.64}, "sites": [["K", "4e", 0, 0.34, 0.25], ["Li", "4e", 0, 0.6888, 0.25], ["In", "4a", 0, 0, 0], ["F", "4e", 0, 0.073, 0.25], ["F", "8f", 0.096, 0.196, 0.6084], ["F", "8f", 0.1991, 0.4343, 0.9104]], "relaxed_in": "r²SCAN", "starting_structure": "a calculated one from the Alexandria database"}, "ground_state": {"method": "r²SCAN", "program": "our DFT code", "energy_above_hull_meV_per_atom": 13, "magnetic_order": "none"}, "notes_on_the_results": {"notes": ["The highest energy at which K 3p holds most of the states is −8.88 eV, and the next band begins 4.60 eV above that.", "The rest of the states lies in shells that aren't named, such as most elements' outer s, or in no orbital, as between the atoms. At the conduction-band bottom it is so large that the named shells are a poor description. Most metals' empty p shells aren't projected on, so their neighbours' counts and shares take in part of that weight."]}, "run_times": {"this_property": ["Our DFT code, r²SCAN single point with density of states (16 atoms, 100 k-points, 800-point k-mesh for the density of states): 33 s on 16 vCPUs (Intel Xeon)."]}}